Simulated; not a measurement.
{"formula": "BaZrS3", "space_group": "Pnma", "property": "an insulator's gap by self-consistent GW, the same whatever the starting functional", "method": {"name": "QSGW, starting from the crystal as relaxed in r²SCAN+rVV10", "program": "VASP 6.6.1; our DFT code", "as_run": ["QSGW, by VASP on top of our DFT code's G₀W₀, on the structure that r²SCAN+rVV10 relaxed in our DFT code, without spin–orbit coupling or phonons. Starting from HSE06, the levels and orbitals are iterated in both G and the screening."], "by_quantity": ["band gap, least direct gap: QSGW"], "in_general": "Quasiparticle self-consistent GW iterates the levels and orbitals until they reproduce themselves, so it doesn't depend on the starting functional. Its screening lacks the attraction between electrons and holes and is too weak, so its gaps were 0.55 eV wider than measured ones on average over 154 crystals (Großmann and colleagues, 2025). Spin–orbit coupling and phonons, which both narrow gaps, are left out. Our DFT code calculates the first step and VASP the further cycles. Our own scripts extrapolate the first step in plane waves and k-points, add the cycles' change, corrected for their coarse mesh, and interpolate onto denser bands."}, "notes": ["QSGW, by VASP on top of our DFT code's G₀W₀, on the structure that r²SCAN+rVV10 relaxed in our DFT code, without spin–orbit coupling or phonons. Starting from HSE06, the levels and orbitals are iterated in both G and the screening."], "caution": "Some of these results are doubtful; see the notes after them.", "values": {"band_gap_by_QSGW_in_eV": 2.35, "least_direct_gap_by_QSGW_in_eV": 2.35}, "structure": {"cell": {"a": 7.098, "b": 9.993, "c": 7.011}, "sites": [["Ba", "4c", 0.0467, 0.25, 0.4902], ["Zr", "4a", 0, 0, 0], ["S", "4c", 0.4951, 0.25, 0.5633], ["S", "8d", 0.2105, 0.533, 0.7105]], "relaxed_in": "r²SCAN+rVV10", "starting_structure": "a calculated one from the Materials Project"}, "notes_on_the_results": {"notes": ["Band gap by QSGW: 2.35 eV, direct, at Γ. Other k-points, in another valley or along a flat band, lie so near an edge in energy that whether the gap is direct is too close to tell. Taken at face value, the valence band is 0.01 eV lower at the zone-boundary point k = (0.5, 0, 0.5) than at Γ. Here k is in the reciprocal axes of the conventional cell.", "Between the two edge states HSE06 gives a gap of 1.80 eV, one step of GW from it gives 2.24 and QSGW gives 2.35."], "on_the_method": {"caveats": ["The numerical error is about ±0.09 eV, its largest part from the first step's extrapolations."], "uncertainty_of_the_calculation": {"band gap": "0.09 eV"}}}, "run_times": {"this_calculation": ["Our DFT code, G₀W₀@HSE06 quasiparticle energies with their ground state (20 atoms, 4 k-points, 1,209 bands, 100 eV screening cutoff): 3.5 min on 4 vCPUs (Intel Xeon).", "Our DFT code, G₀W₀@HSE06 quasiparticle energies with their ground state (20 atoms, 16 k-points, 1,209 bands, 100 eV screening cutoff): 91 s on 16 vCPUs (AMD EPYC).", "Our DFT code, G₀W₀@r²SCAN quasiparticle energies with their ground state, 2 runs (20 atoms, 2 k-points): 42 s (1,209 bands, 100 eV screening cutoff) and 68 s (1,295 bands, 105 eV screening cutoff) on 4 vCPUs (Intel Xeon).", "Our DFT code, G₀W₀@r²SCAN quasiparticle energies with their ground state (20 atoms, 2 k-points, 2,473 bands, 165 eV screening cutoff): 35 s on 16 vCPUs (AMD EPYC).", "Our DFT code, G₀W₀@r²SCAN quasiparticle energies with their ground state (20 atoms, 2 k-points, 4,814 bands, 260 eV screening cutoff): 90 s on 60 vCPUs (AMD EPYC).", "Our DFT code, r²SCAN+rVV10 single point with band energies (20 atoms, 24 k-points, bands at 1 k-point): 16 s on 4 vCPUs (Intel Xeon)."]}}